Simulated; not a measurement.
{"formula": "KTlSnSe2", "space_group": "C2/m", "property": "effective masses", "method": {"name": "r²SCAN+rVV10 without spin–orbit coupling or phonons, as the bare bands' conductivity masses, averaged over each edge's carriers at 300 K", "program": "The DFT code and BoltzTraP2 26.3.1", "known_error": "In our tests against HSE06 with spin–orbit coupling, r²SCAN's mean masses were 8% off for the electrons of 12 semiconductors and 13% off for the holes of nine, which were mostly too light."}, "notes": ["A carrier's mass is the harmonic mean over directions.", "The distance to the next band is the least at one k-point, among the states within 0.1 eV of the edge.", "Spin–orbit coupling on its heavy atoms can change the masses markedly.", "Coordinates of k are in the reciprocal axes of the conventional cell.", "The remaining notes are on the crystal's structure and ground state.", "Without spin–orbit coupling, a narrow gap in r²SCAN+rVV10 of a compound of Sb, Te, Hg or Tl can be too wide as well as too narrow."], "caution": "Some of these results are doubtful; see the notes after them.", "values": {"electron_mass_mₑ": 0.4, "electron_masses_by_direction_mₑ": {"along b": 0.27, "at 8° from c": 0.31, "at 8° from the normal to the bc plane": 1.9}, "electron_density_of_states_mass_mₑ": 1.1, "effective_density_of_conduction_states_at_300_K_per_cm3": 2.9e+19, "conduction_bottom_at": "near k = (0, 0.38, 0)", "distance_to_the_next_conduction_band_eV": 0.67, "hole_mass_mₑ": 1.4, "hole_masses_by_direction_mₑ": {"at 12° from c": 0.98, "along b": 1.6, "at 12° from the normal to the bc plane": 2.2}, "hole_density_of_states_mass_mₑ": 2.3, "effective_density_of_valence_states_at_300_K_per_cm3": 8.7e+19, "valence_top_at": "near k = (0.07, 0.11, 0.47)", "distance_to_the_next_valence_band_eV": 0.34}, "structure": {"cell": {"a": 15.845, "b": 4.15, "c": 11.903, "beta": 123.32}, "sites": [["K", "4i", 0.2219, 0, 0.1835], ["Tl", "4i", 0.1033, 0, 0.4677], ["Sn", "4i", 0.4537, 0, 0.1122], ["Se", "4i", 0.1176, 0, 0.8129], ["Se", "4i", 0.3578, 0, 0.6802]], "relaxed_in": "r²SCAN+rVV10", "starting_structure": "a calculated one from the Alexandria database"}, "ground_state": {"method": "r²SCAN+rVV10", "program": "dft", "energy_above_hull_meV_per_atom": 52, "magnetic_order": "none"}, "notes_on_the_results": {"notes": ["HSE06 puts the conduction bottom at zone-boundary point k = (1, 0, 0), so the electrons' masses may differ from these."]}, "run_times": {"this_property": ["r²SCAN+rVV10 single point with band energies, 6 runs (10 atoms, 36 k-points): from 10 s (bands at 51 k-points) to 29 s (bands at 320 k-points) on 16 vCPUs (Intel Xeon), summing to 1.9 min.", "r²SCAN+rVV10 single point with band energies (10 atoms, 36 k-points, bands at 2 k-points): 14 s on 4 vCPUs (Intel Xeon).", "BoltzTraP2, band interpolation and Boltzmann transport (10 atoms, 3 bands, 799 irreducible k-points): 28 s on 4 vCPUs (AMD EPYC).", "Together these used 33 vCPU-minutes."]}}